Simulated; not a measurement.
{"formula": "Sr2FeAlO6", "space_group": "P4/mmm", "property": "magnetic ground state among collinear orders", "method": {"name": "r²SCAN+U (U = 2.5 eV on Fe)", "program": "dft", "known_error": "On oxides and halides with a U in our tests, it told rightly whether a magnet has a net moment or is an antiferromagnet in 158 of 184, missed measured ordered moments by 0.3 μB on average, and gave an order to 10 of 11 that really have none. Its competing phases and elements may have used one too. Put on one zero, their energies agreed within 0.13 meV per atom in nine of ten, but about one magnetic run in fifty ended in another state."}, "notes": ["The moments are spins alone, and a site's is that within a sphere whose radius is about 0.4 of its atom's shortest bond.", "A label such as O1 counts that element's sites, in the structure's order.", "Moments that are too large can reverse the polarisation's sign, as they do in iron."], "caution": "Some of these results are doubtful; see the notes after them.", "values": {"magnetic_order": "ferromagnetic", "kind_of_order_is_decided_in_this_method": true, "net_moment_μB_per_formula_unit": 4.13, "magnetisation_T": 0.44, "site_moments_μB": {"Fe": 3.17, "O1": 0.12, "O2": 0.07, "O3": 0.1}, "spin_polarisation_at_fermi_level_percent": -43, "list_of_orders": [{"order": "parallel spins", "energy_meV_per_magnetic_atom": 0}, {"order": "spins opposed in none of the Fe–Fe pairs at 3.81 Å and all at 7.63 Å", "energy_meV_per_magnetic_atom": 12.9}, {"order": "spins opposed in 1/4 of the Fe–Fe pairs at 3.81 Å and none at 7.63 Å", "energy_meV_per_magnetic_atom": 84}, {"order": "spins opposed in half of the Fe–Fe pairs at 3.81 Å and none at 7.63 Å", "energy_meV_per_magnetic_atom": 159}, {"order": "spins opposed in all of the Fe–Fe pairs at 3.81 Å and none at 7.63 Å", "energy_meV_per_magnetic_atom": 300}]}, "structure": {"cell": {"a": 3.811, "c": 7.618}, "sites": [["Sr", "2g", 0, 0, 0.2532], ["Fe", "1c", 0.5, 0.5, 0], ["Al", "1d", 0.5, 0.5, 0.5], ["O", "2e", 0, 0.5, 0.5], ["O", "2f", 0, 0.5, 0], ["O", "2h", 0.5, 0.5, 0.2433]], "relaxed_in": "r²SCAN+U (U = 2.5 eV on Fe)", "starting_structure": "a calculated one, made by putting other elements into a structure from the Materials Project or the Crystallography Open Database and relaxing it with the learned potential PET-OMat"}, "ground_state": {"method": "r²SCAN+U", "program": "dft", "energy_above_hull_meV_per_atom": 42}, "notes_on_the_results": {"notes": ["By their coarse meshes of k-points, the list's energies can be several meV off.", "The polarisation is averaged over about 0.1 eV, and is negative since it favours the minority spin.", "The pairs that O bridges at over 140° are Fe–O–Fe at 3.81 Å (180°).", "This is the lowest state found from 12 collinear starts. The list's distances and energies, per Fe, are from rougher runs with fewer k-points, on the structure relaxed from parallel spins. With the two compared states relaxed and with the full k-points, the best other state lies 12.4 meV per Fe higher. The list leaves out further states, from +165 up.", "The electrons with a U may settle in several states, and this is the lowest that a search found in this cell.", "The crystal comes out as a metal with its U, which suits insulators: a U favours moments, and an order of charges or orbitals that would open a gap can be missed."]}}